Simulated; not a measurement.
{"formula": "Cu2InAlSe2S2", "space_group": "C2", "property": "phonon spectrum", "method": {"name": "harmonic phonons by finite displacements in r²SCAN", "program": "The DFT code for the forces and phonopy 4.13 for the dynamical matrices, with our own scripts for the force constants, their interpolation and the sums", "known_error": "In our tests of r²SCAN on insulators without moments, the highest optical frequency at Γ, without any longitudinal shift, was typically 1.3% from the measured one (91 crystals) and the entropy at 298 K 1.2% (62), with nine in ten within about 6 and 4%, but one soft polar mode was 30% too low. Those tests had phonopy's usual interpolation, and not this one, which hasn't been tested against measurement. It's least sure for the softest sound waves, which it can make too stiff or too soft, and so for the displacements, above all in layers, chains or molecules."}, "notes": ["The force constants are from frozen waves at 6 distinct wavevectors, on a superlattice that is at least 11 Å across.", "The LO–TO splitting is from Born charges and ε∞ found by perturbation theory with r²SCAN.", "The optical frequencies at Γ are without the shift of the longitudinal modes.", "The sums over the modes are given whether or not the crystal survives to each temperature, and leave out anharmonicity and thermal expansion.", "An instability between the calculated wavevectors could be missed, as could a weak one to a uniform strain.", "The Debye temperature is that of a Debye spectrum with the same mean frequency, and can lie far from the usual one, which rests on the sound waves.", "Wavevectors q are in the reciprocal axes of the conventional cell. After ≡ comes the shortest equivalent one.", "The remaining notes are on the crystal's structure and ground state.", "r²SCAN puts Cu's and Ag's filled d levels too high, so such a compound's gap is typically 0.6 to 1.1 eV too narrow, and can close."], "structure": {"cell": {"a": 7.822, "b": 11.093, "c": 5.544, "beta": 134.79}, "sites": [["Cu", "2a", 0, 0, 0], ["Cu", "2b", 0, 0.7211, 0.5], ["In", "2a", 0, 0.4867, 0], ["Al", "2b", 0, 0.2293, 0.5], ["Se", "4c", 0.2315, 0.8518, 0.9993], ["S", "4c", 0.2331, 0.1162, 0.478]], "relaxed_in": "r²SCAN", "starting_structure": "a calculated one from the Open Quantum Materials Database"}, "values": {"has_imaginary_modes": false, "highest_frequency_cm-1": 431, "optical_frequencies_at_gamma_cm-1": [62, 71, 80, 92, 96, 106, 138, 166, 171, 178, 183, 207, 222, 265, 267, 270, 297, 313, 356, 387, 410], "highest_longitudinal_frequency_at_gamma_cm-1": 431, "frequencies_at_zone_boundary_cm-1": {"q = (1, 0, 1/2)": [50, 52, 58, 64, 67, 68, 88, 93, 128, 145, 162, 168, 174, 180, 210, 217, 268, 270, 271, 298, 311, 369, 396, 412], "q = (0, 0, 1/2)": [51, 56, 56, 59, 61, 76, 90, 93, 129, 138, 155, 176, 177, 185, 210, 219, 261, 263, 282, 295, 311, 367, 391, 420], "q = (1, 0, 0) ≡ (0, 1, 0)": [51, 56, 64, 66, 70, 77, 83, 94, 112, 142, 148, 169, 181, 185, 209, 224, 261, 269, 278, 296, 312, 364, 409, 415], "q = (1/2, 1/2, 0)": [57, 60, 64, 70, 74, 88, 96, 101, 118, 137, 157, 170, 178, 186, 200, 226, 262, 268, 270, 294, 319, 367, 381, 426], "q = (1/2, 1/2, 1/2)": [58, 59, 66, 70, 76, 86, 92, 101, 122, 138, 158, 168, 180, 181, 207, 224, 257, 267, 274, 294, 317, 368, 384, 423]}, "dispersion_cm-1": {"(ζ, 0, 0)": {"ζ = 0": [0, 0, 0, 62, 71, 80, 92, 96, 106, 141, 167, 171, 178, 184, 207, 225, 267, 268, 270, 302, 313, 362, 387, 426], "ζ = 1/4*": [37, 39, 61, 64, 74, 77, 91, 98, 107, 141, 165, 170, 176, 186, 205, 225, 267, 267, 268, 298, 316, 364, 383, 427], "ζ = 1/2*": [57, 59, 61, 67, 76, 92, 95, 101, 114, 139, 158, 171, 176, 187, 200, 226, 263, 267, 270, 294, 319, 367, 381, 426], "ζ = 3/4*": [57, 60, 64, 67, 72, 84, 88, 96, 118, 142, 151, 171, 178, 187, 203, 225, 261, 268, 274, 295, 315, 366, 395, 421], "ζ = 1": [51, 56, 64, 66, 70, 77, 83, 94, 112, 142, 148, 169, 181, 185, 209, 224, 261, 269, 278, 296, 312, 364, 409, 415]}, "(0, ζ, 0)": {"ζ = 0": [0, 0, 0, 62, 71, 81, 92, 97, 106, 138, 166, 174, 181, 183, 212, 222, 265, 269, 273, 297, 316, 356, 410, 410], "ζ = 1/4*": [19, 20, 34, 62, 71, 79, 91, 96, 104, 139, 167, 172, 181, 184, 212, 222, 264, 269, 275, 297, 315, 357, 410, 411], "ζ = 1/2*": [36, 38, 62, 64, 70, 76, 86, 95, 100, 140, 166, 168, 181, 184, 210, 223, 263, 268, 276, 297, 314, 360, 409, 413], "ζ = 3/4*": [47, 51, 62, 68, 72, 81, 81, 96, 102, 141, 156, 169, 181, 185, 209, 223, 262, 268, 277, 297, 312, 363, 409, 415], "ζ = 1": [51, 56, 64, 66, 70, 77, 83, 94, 112, 142, 148, 169, 181, 185, 209, 224, 261, 269, 278, 296, 312, 364, 409, 415]}, "(0, 0, ζ)": {"ζ = 0": [0, 0, 0, 62, 71, 80, 93, 96, 106, 141, 166, 171, 178, 184, 207, 222, 266, 267, 270, 306, 313, 377, 387, 411], "ζ = 1/8*": [22, 30, 48, 64, 71, 78, 94, 97, 103, 140, 166, 171, 178, 185, 208, 222, 263, 269, 271, 301, 316, 376, 386, 412], "ζ = 1/4*": [40, 55, 63, 66, 76, 85, 92, 95, 101, 138, 162, 171, 179, 185, 209, 221, 261, 267, 274, 295, 317, 374, 386, 416], "ζ = 3/8*": [49, 58, 60, 64, 69, 77, 87, 96, 118, 138, 158, 173, 179, 185, 210, 219, 260, 265, 279, 294, 314, 369, 389, 419], "ζ = 1/2": [51, 56, 56, 59, 61, 76, 90, 93, 129, 138, 155, 176, 177, 185, 210, 219, 261, 263, 282, 295, 311, 367, 391, 420]}}, "density_of_states": {"bin_width_cm-1": 25, "percent_of_modes": [0, 2, 18, 13, 3, 5, 8, 8, 7, 1, 11, 5, 4, 0, 4, 4, 4, 1]}, "mean_frequency_cm-1": 189, "mean_frequency_by_element_cm-1": {"Cu": 111, "In": 124, "Al": 313, "Se": 160, "S": 267}, "debye_temperature_of_the_mean_frequency_K": 363, "widest_gap_cm-1": 37, "branch_groups": [{"branches": 9, "range_cm-1": [0, 130], "kinetic_energy_percent": {"Cu": 46, "In": 22, "Se": 20}}, {"branches": 5, "range_cm-1": [137, 187], "kinetic_energy_percent": {"Se": 48, "Cu": 30}}, {"branches": 2, "range_cm-1": [199, 229], "kinetic_energy_percent": {"Se": 63, "In": 25}}, {"branches": 3, "range_cm-1": [257, 282], "kinetic_energy_percent": {"S": 72, "Se": 11}}, {"branches": 2, "range_cm-1": [292, 319], "kinetic_energy_percent": {"S": 83, "In": 11}}, {"branches": 3, "range_cm-1": [356, 431], "kinetic_energy_percent": {"Al": 65, "S": 29}}], "zero_point_energy_meV_per_atom": 35.2, "vibrational_free_energy_meV_per_atom": {"50 K": 34, "100 K": 30, "200 K": 11, "298 K": -19, "600 K": -152, "1000 K": -387}, "vibrational_entropy_J_per_K_mol_atoms": {"50 K": 4.4, "100 K": 12.1, "200 K": 24.5, "298 K": 33.3, "600 K": 49.9, "1000 K": 62.5}, "isochoric_heat_capacity_J_per_K_mol_atoms": {"50 K": 7.7, "100 K": 14.6, "200 K": 20.8, "298 K": 22.9, "600 K": 24.4, "1000 K": 24.7}, "isochoric_specific_heat_at_298_K_J_per_g_K": 0.372, "mean_on_site_force_constant_N_per_m": {"Cu": 57, "In": 148, "Al": 177, "Se": 145, "S": 150}, "rms_displacement_along_one_axis_at_298_K_Å": {"Cu": 0.131, "In": 0.104, "Al": 0.096, "Se": 0.097, "S": 0.097}, "rms_displacement_along_one_axis_at_0_K_Å": {"Cu": 0.055, "In": 0.041, "Al": 0.052, "Se": 0.042, "S": 0.051}, "rms_displacement_by_axis_at_298_K_Å": {"Cu": {"a": 0.135, "b": 0.129, "c": 0.13}, "In": {"a": 0.104, "b": 0.103, "c": 0.105}, "Al": {"a": 0.096, "b": 0.094, "c": 0.098}, "Se": {"a": 0.097, "b": 0.098, "c": 0.1}, "S": {"a": 0.095, "b": 0.098, "c": 0.095}}}, "ground_state": {"method": "r²SCAN", "program": "dft", "energy_above_hull_meV_per_atom": 45, "magnetic_order": "none"}, "notes_on_the_results": {"notes": ["For the interpolation, each force constant, apart from the dipoles' part, which is summed by Ewald's method, is shared among its pair's periodic images, with weights that fall as the seventh power of their distance, and the shares are then adjusted to meet Born and Huang's conditions of rotational invariance and zero stress. That leaves the modes at the superlattice's own wavevectors as they were calculated.", "The zone's boundary is listed only where a wave doubles the cell. The softest mode there has 37% of its kinetic energy on Se, 31% on Cu and 31% on In, and moves the atoms mostly along a. Cu moves furthest.", "The dispersion's lines are in the reciprocal axes of the conventional cell, and run from Γ up to the wave that doubles the primitive cell. A point with * is interpolated, which is least sure for the lowest branches, and can make a real mode imaginary, or an imaginary one real. At ζ = 0 the longitudinal modes have their shift for that direction."]}, "run_times": {"this_property": ["r²SCAN single point (8 atoms, 360 k-points): 44 s on 4 vCPUs (AMD EPYC).", "r²SCAN single point, 116 runs: from 17 s (8 atoms, 360 k-points) to 2.1 min (16 atoms, 180 k-points) on 16 vCPUs, summing to 74 min.", "r²SCAN DFPT permittivity and Born charges with their ground state (8 atoms, 128 k-points, 432-point k-mesh for the density and further k-points of its own for the field's response): 84 s on 16 vCPUs (AMD EPYC).", "phonopy, phonon spectrum and thermal properties from given force constants (8 atoms): 3 s on 4 vCPUs (AMD EPYC).", "phonopy, phonon spectrum and thermal properties from given force constants (8 atoms): 20 s on 1 vCPU (Intel Xeon).", "phonopy, phonon density of states from given force constants (8 atoms): 9 s on 1 vCPU (Intel Xeon).", "phonopy, phonon dispersion from given force constants (8 atoms): 1 s on 1 vCPU (Intel Xeon).", "Together these used 20 vCPU-hours."]}}